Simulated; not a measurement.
{"formula": "Ni0.875Zn0.125O", "space_group": "Fm-3m", "property": "random alloy", "of": {"alloy": "Ni1-xZnxO", "x": 0.125}, "method": {"name": "r²SCAN+U (U = 2.4 eV on Ni) on a special quasirandom cell of 64 atoms, at 0 K and without the entropy of mixing; the gap is HSE06's without spin–orbit coupling, from that cell's highest filled level to its lowest empty one", "program": "The DFT code, and icet 4.0 for the arrangement", "known_error": "In our tests on 44 magnetic insulators of 3d metals, HSE06 missed the measured gap, mostly an edge of absorption, by 0.7 eV on average, and was usually too wide."}, "notes": ["The gap is that of one small arrangement, whose outermost levels may lie on a few atoms, so it can differ in a larger cell.", "The cell's spins were started in the antiferromagnetic order that was found for NiO. No other start was tried, so a lower state may exist, and a real alloy's spins may be disordered. The mixing energy is taken from each end member's own lowest state, which for ZnO has no moments.", "r²SCAN+U can choose the wrong magnetic order for an end member, or give one to a crystal that really has none.", "The cell holds only 4 Zn atoms, so it is a rough stand-in for a random alloy.", "The distances are means over each shared site's 6 nearest atoms.", "The formation energy is relative to Ni's fitted energy, hcp Zn and O₂'s fitted energy.", "Our list of phases has no other structure of this formula, so none was compared."], "structure": {"cell": {"a": 4.194}, "sites": [[{"Ni": 0.875, "Zn": 0.125}, "4a", 0, 0, 0], ["O", "4b", 0.5, 0.5, 0.5]], "relaxed_in": "r²SCAN+U", "starting_structure": "one between the relaxed NiO and ZnO, both begun in the structure of NiO, which is a measured one from the Crystallography Open Database"}, "values": {"band_gap_eV": 4.09, "mixing_energy_meV_per_atom": 2.8, "interaction_parameter_eV_per_shared_site": 0.051, "formation_energy_eV_per_atom": -1.278, "net_spin_moment_μB_per_atom": 0.0, "mean_sizes_of_spin_moments_in_atomic_spheres_μB": {"Ni": 1.66}, "density_g_per_cm3": 6.8, "volume_Å3_per_atom": 9.22, "volume_above_vegards_law_percent": 0.0, "mean_nearest_neighbour_distances_Å": {"Ni–O": 2.09, "Zn–O": 2.11}}, "ground_state": {"method": "r²SCAN+U", "program": "dft", "energy_above_hull_meV_per_atom": 16}, "notes_on_the_results": {"notes": ["Among measured and predicted phases the hull is of NiO (Fm-3m) and ZnO (P6_3mc), and lies 13 meV per atom below the end members in this structure, from which the mixing energy is taken.", "The structure is the supercell's average, in NiO's symmetry, and the atoms lie up to 0.03 Å from its sites. A learned potential took the relaxation's first steps, and DFT finished it."]}, "run_times": {"this_property": ["r²SCAN+U single point, 10 runs: from 2 s (2 atoms, 8×8×8 k-mesh, light settings) to 7 s (4 atoms, 1,323 k-points, spin-polarised) on 4 vCPUs (Intel Xeon), summing to 35 s.", "r²SCAN+U single point (64 atoms, 96 k-points, spin-polarised): 6.8 min on 16 vCPUs (AMD EPYC).", "r²SCAN+U relaxation, 2 runs (spin-polarised, 5 steps): 7 s (4 atoms, 256 k-points) and 10 s (2 atoms, 8×8×8 k-mesh) on 4 vCPUs (Intel Xeon).", "r²SCAN+U relaxation (64 atoms, 3×3×3 k-mesh, spin-polarised, 4 steps): 2.6 min on 16 vCPUs (AMD EPYC).", "r²SCAN+U single point with band energies, 2 runs (4 atoms, 1,323 k-points, spin-polarised): 10 s (bands at 35 k-points) and 11 s (bands at 156 k-points) on 4 vCPUs (Intel Xeon).", "r²SCAN+U single point with band energies, 3 runs (64 atoms, 96 k-points, spin-polarised): from 5.6 min (bands at 7 k-points) to 7.9 min (bands at 48 k-points) on 16 vCPUs (AMD EPYC), summing to 21 min.", "The learned potential PET-MAD, first guess at the structure, which DFT may not use (2 atoms): 11 s on 4 vCPUs (AMD EPYC).", "r²SCAN single point, 2 runs (2 atoms): 4 s (432 k-points, spin-polarised) and 5 s (12×12×12 k-mesh) on 4 vCPUs (AMD EPYC).", "r²SCAN relaxation (2 atoms, 432 k-points, 5 steps): 5 s on 4 vCPUs (AMD EPYC).", "r²SCAN single point with band energies, 2 runs (2 atoms, 12×12×12 k-mesh): 4 s (bands at 5 k-points) and 5 s (bands at 108 k-points) on 4 vCPUs (AMD EPYC).", "The learned potential PET-OMat, relaxations of the shaken end members, with the choice of their supercell (64 atoms): 20 s on 4 vCPUs (Intel Xeon).", "icet and the learned potential PET-OMat, search for a special quasirandom structure, and its relaxation to start DFT from (64 atoms): 17 s on 4 vCPUs (Intel Xeon).", "HSE06 single point with band energies (64 atoms, 8 k-points, bands at 1 k-point, spin-polarised): 2.6 min on 32 vCPUs (AMD EPYC).", "Together these used 9.7 vCPU-hours.", "Its runs, timed or not, include those on its pure end members."]}}